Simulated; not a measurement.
{"formula": "Pb2LaSbO6", "space_group": "R-3", "property": "effective masses", "method": {"name": "r²SCAN without spin–orbit coupling or phonons, as the bare bands' conductivity masses, averaged over each edge's carriers at 300 K", "program": "The DFT code and BoltzTraP2 26.3.1", "known_error": "Without spin–orbit coupling, masses in compounds of Tl, Pb, Bi, Po or At can be far off, and in our tests on two lead chalcogenides were about four times the measured ones or more."}, "notes": ["A carrier's mass is the harmonic mean over directions.", "The distance to the next band is the least at one k-point, among the states within 0.1 eV of the edge.", "Spin–orbit coupling on its heavy atoms can change the masses markedly.", "Coordinates of k are in the reciprocal axes of the conventional cell.", "The remaining notes are on the crystal's structure and ground state.", "The gap in r²SCAN is typically 20 to 30% too narrow, by our tests.", "With spin–orbit coupling a gap in r²SCAN is usually too narrow, so it needn't be nearer the real one than the gap without."], "caution": "The crystal's structure or ground state is in some doubt; see the notes after the results.", "values": {"electron_mass_mₑ": 0.47, "electron_masses_by_direction_mₑ": {"in the ab plane": 0.53, "along c": 0.38}, "electron_density_of_states_mass_mₑ": 1.0, "effective_density_of_conduction_states_at_300_K_per_cm3": 2.6e+19, "conduction_bottom_at": "zone-boundary point k = (0, 0.5, 1)", "distance_to_the_next_conduction_band_eV": 1.04, "hole_mass_mₑ": 1.6, "hole_masses_by_direction_mₑ": {"in the ab plane": 2.1, "along c": 1.0}, "hole_density_of_states_mass_mₑ": 5.5, "effective_density_of_valence_states_at_300_K_per_cm3": 3.3e+20, "valence_top_at": "zone-boundary point k = (0, 0.5, 1)", "distance_to_the_next_valence_band_eV": 0.0}, "structure": {"cell": {"a": 6.214, "c": 14.032}, "sites": [["Pb", "6c", 0, 0, 0.2729], ["La", "3a", 0, 0, 0], ["Sb", "3b", 0, 0, 0.5], ["O", "18f", 0.0534, 0.4499, 0.254]], "relaxed_in": "r²SCAN", "starting_structure": "a calculated one, made by putting other elements into a structure from the Materials Project or the Crystallography Open Database and relaxing it with the learned potential PET-OMat"}, "ground_state": {"method": "r²SCAN", "program": "dft", "energy_above_hull_meV_per_atom": 42, "magnetic_order": "none"}, "notes_on_the_results": {"notes": ["The remaining notes are on the crystal's structure and ground state.", "Another structure of this formula, one built by analogy with a form of Pb₂TmSbO₆, in space group C2/c, lies 8 meV per atom below the crystal."]}, "run_times": {"this_property": ["r²SCAN single point with band energies, 2 runs (10 atoms, 4×4×4 k-mesh): 13 s (bands at 60 k-points) and 14 s (bands at 63 k-points) on 4 vCPUs (Intel Xeon).", "r²SCAN single point with band energies, 4 runs (10 atoms, 4×4×4 k-mesh): from 4 s (bands at 269 k-points) to 20 s (bands at 320 k-points) on 16 vCPUs, summing to 45 s.", "BoltzTraP2, band interpolation and Boltzmann transport (10 atoms, 3 bands, 623 irreducible k-points): 32 s on 4 vCPUs (AMD EPYC).", "Together these used 16 vCPU-minutes."]}}